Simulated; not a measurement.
{"formula": "SrSi7N10", "space_group": "Pc", "property": "point defect", "of": {"defect": "La on Sr's site"}, "method": {"name": "HSE06 supercell at one k-point, with the atoms held where r²SCAN left them after a search in PBEsol, and corrected for its size", "program": "VASP 6.6.1, with our DFT code for the band gap and the permittivities, and pydefect 0.10.1 for the correction"}, "notes": ["Charges from +1 to −3 were calculated, in a supercell of 72 atoms whose images lie 9.6 Å apart. There, at one mean-value k-point, away from Γ, VASP relaxed 19 defect structures with PBEsol, and then, with r²SCAN, the best at each charge that the defect held. A relaxation stops, often at its first step in the second functional, once it is predicted to gain under 4 meV more in the first or 8 meV in the second, and that gain is counted. One that runs out of steps may have up to 50 meV left. The size correction (after Kumagai and Oba) uses a static permittivity of 9 to 25 by axis.", "VASP then ran HSE06 on five of the defect's structures and on the perfect cell, with the atoms held. Those are the states that were stable in r²SCAN or might become so, with any other spin that lay lowest in PBEsol but that neither of the two could hold, and the hybrid hasn't tested any other charge. The valence-band top is the perfect cell's highest level, moved by r²SCAN's step from its k-point to the true top, and the gap of 5.3 eV is HSE06's by our DFT code.", "Where La has a partly filled d or f shell, its levels are less sure, since its structures and spins come from semilocal functionals, and a hybrid too can misplace such a shell.", "This La has its usual valence at a charge of +1, so at −2 and −3 the last electrons may be trapped on the host's atoms beside it. Only the nearest neighbours are listed, so longer bonds may be left out.", "The remaining notes are on the crystal's structure and ground state.", "The gap in r²SCAN is typically 20 to 30% too narrow, by our tests."], "caution": "Some of these results are doubtful; see the notes after them.", "values": {"host_band_gap_eV": 5.32, "stable_charges": null, "transition_levels": [{"charges": "+1/0", "above_valence_band_eV": null, "below_conduction_band_eV": null}, {"charges": "0/-1", "above_valence_band_eV": null, "below_conduction_band_eV": null}, {"charges": "-1/-2", "above_valence_band_eV": null, "below_conduction_band_eV": null}, {"charges": "-2/-3", "above_valence_band_eV": null, "below_conduction_band_eV": null}]}, "structure": {"cell": {"a": 6.835, "b": 6.729, "c": 9.61, "beta": 106.11}, "sites": [["Sr", "2a", 0.005, 0.0507, 0.0054], ["Si", "2a", 0.1015, 0.3761, 0.3556], ["Si", "2a", 0.2852, 0.3654, 0.6721], ["Si", "2a", 0.4121, 0.0258, 0.3372], ["Si", "2a", 0.467, 0.3708, 0.9773], ["Si", "2a", 0.5972, 0.0267, 0.649], ["Si", "2a", 0.6548, 0.3805, 0.2811], ["Si", "2a", 0.8419, 0.395, 0.5913], ["N", "2a", 0.0635, 0.3821, 0.532], ["N", "2a", 0.2037, 0.156, 0.3335], ["N", "2a", 0.2471, 0.416, 0.8405], ["N", "2a", 0.3827, 0.1317, 0.6879], ["N", "2a", 0.4524, 0.4619, 0.1411], ["N", "2a", 0.5043, 0.1175, 0.9931], ["N", "2a", 0.6319, 0.1298, 0.3006], ["N", "2a", 0.6644, 0.4986, 0.4406], ["N", "2a", 0.7952, 0.1659, 0.6437], ["N", "2a", 0.872, 0.422, 0.2263]], "relaxed_in": "r²SCAN", "starting_structure": "a calculated one from the Materials Project"}, "ground_state": {"method": "r²SCAN", "program": "our DFT code", "energy_above_hull_meV_per_atom": 16, "magnetic_order": "none"}, "notes_on_the_results": {"notes": ["The study in r²SCAN has these doubts. At a charge of 0 the electron settles on La, whose empty 4f levels r²SCAN puts too low, so that charge's energy and levels aren't settled. At a charge of −2 the electron settles on La, whose empty 4f levels r²SCAN puts too low, so that charge's energy and levels aren't settled. Whether a charge more negative than 0 is stable isn't known, since that turns on an energy that this method can't give. The hybrid ran only on its structures, so a level beside a charge of 0 and −2 isn't settled here either.", "As the Fermi level rises through the gap, the defect's charge seems to go from +1 to 0, then −1, then −2, then −3. (+1/0) isn't settled, and came out 4.16 eV above the valence-band top and 1.16 eV below the conduction-band bottom. (0/−1) isn't settled, and came out 4.52 eV above the valence-band top and 0.80 eV below the conduction-band bottom. (−1/−2) isn't settled, and came out 4.53 eV above the valence-band top and 0.79 eV below the conduction-band bottom. (−2/−3) isn't settled, and came out 4.61 eV above the valence-band top and 0.71 eV below the conduction-band bottom.", "Counting from the valence-band top, the study from r²SCAN's energies, in the same gap, has (+1/0) at 4.17 eV; (0/−2) at 4.55 eV; (−2/−3) at 4.73 eV. Not all of that study's levels are settled.", "At a charge of +1, it has 6 N at 2.49 to 3.07 Å, where Sr had 6 N at 2.65 to 3.15 Å. At a charge of 0, with one unpaired electron and 76% of the atoms' spin on one La, it has 5 N at 2.60 to 2.98 Å and 1 Si at 3.05 Å, where Sr had 6 N at 2.65 to 3.15 Å (of which 2 N are now 3.27 to 3.72 Å away), and lies 0.5 Å off the site. At a charge of −1, it has 4 N at 2.54 to 2.92 Å and 1 Si at 2.91 Å, where Sr had 6 N at 2.65 to 3.15 Å (of which 3 N are now 3.16 to 3.84 Å away), and lies 0.6 Å off the site. At a charge of −2, with one unpaired electron and 70% of the atoms' spin on one La, it has 4 N at 2.51 to 2.68 Å, where Sr had 6 N at 2.65 to 3.15 Å (of which 3 N are now 3.20 to 3.90 Å away), and lies 0.7 Å off the site. At a charge of −3, it has 4 N at 2.46 to 2.66 Å and 1 Si at 2.90 Å, where Sr had 6 N at 2.65 to 3.15 Å (of which 3 N are now 3.33 to 4.01 Å away), and lies 0.8 Å off the site.", "HSE06 often makes so wide a gap too narrow, by a few tenths of an eV or, in the widest, by over 2 eV, so levels may lie further from one edge or both than is given, and one just inside the true gap may be missed."], "on_the_method": {"known_error": "Twenty donors' levels were 0.13 eV from measured ones on average, but the eight deeper than 0.1 eV were 0.3 off and the worst 1.2."}}, "run_times": {"this_property": ["Our DFT code, r²SCAN single point (36 atoms, 24 k-points): 22 s on 4 vCPUs (AMD EPYC).", "Our DFT code, HSE06 single point with band energies (36 atoms, 12 k-points, bands at 1 k-point): 1.8 min on 16 vCPUs (AMD EPYC).", "Our DFT code, r²SCAN single point with band energies (36 atoms, 48 k-points, bands at 4 k-points): 13 s on 16 vCPUs (AMD EPYC).", "Our DFT code, r²SCAN DFPT Γ-point phonons, permittivity and Born charges with their ground state (36 atoms, 24 k-points, further k-points of its own for the field's response): 1.7 min on 16 vCPUs (AMD EPYC).", "pydefect, finite-size charge corrections, 24 runs: 2 to 4 s each on 4 vCPUs (AMD EPYC), summing to 63 s.", "Its runs, timed or not, include those on the perfect crystal, and the semilocal search for the defect's structures."]}}